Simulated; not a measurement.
{"formula": "Pd2ZrSn", "space_group": "Fm-3m", "property": "Bader charges", "method": {"name": "r²SCAN, with Bader's analysis of the density", "program": "our DFT code", "known_error": "In our tests on over 100 crystals, our DFT code's and VASP's mean charges of an element differed by 0.01 e in the median, and by about 0.3 e at most, in perchlorates, where our DFT code's match a calculation with all the electrons."}, "notes": ["A Bader charge is not an oxidation state: in a salt it's usually smaller, and in an alloy it also counts how the atoms share the space.", "Our own script averages the atoms' charges, and gives any maximum of the density on a bond between two like atoms of a non-metal or metalloid to those atoms.", "Electrons between the atoms, as in an electride, count as an atom's unless the density has a maximum there.", "The values leave out spin–orbit coupling."], "values": {"mean_charges_e": {"Pd": -0.92, "Zr": 1.69, "Sn": 0.14}, "mean_basin_volumes_Å3": {"Pd": 19.3, "Zr": 13.7, "Sn": 19.3}}, "structure": {"cell": {"a": 6.593}, "sites": [["Pd", "8c", 0.25, 0.25, 0.25], ["Zr", "4a", 0, 0, 0], ["Sn", "4b", 0.5, 0.5, 0.5]], "relaxed_in": "r²SCAN", "starting_structure": "a calculated one from the Materials Cloud three-dimensional crystals database, as copied in the data set Massive Atomic Diversity"}, "ground_state": {"method": "r²SCAN", "program": "our DFT code", "energy_above_hull_meV_per_atom": 47, "magnetic_order": "none"}, "run_times": {"this_property": ["Our DFT code, r²SCAN single point with Bader charges (4 atoms, 14×14×14 k-mesh): 13 s on 4 vCPUs (AMD EPYC)."]}}